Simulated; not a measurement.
{"formula": "BaGd2ZnO5", "space_group": "Pnma", "property": "electric field gradients and quadrupole couplings", "method": {"name": "r²SCAN", "program": "dft", "known_error": "In our tests on 74 crystals, none a known magnet or with a U, 83 quadrupole couplings lay typically 10% from the measured ones, but small ones can be far off, and in four salts with nearly degenerate d orbitals Fe's Mössbauer splittings were mostly 1.6 to 3 times too large."}, "notes": ["The gradients are for atoms at rest. Vzz is the tensor's principal value of largest size. A coupling is the size of eQVzz/h, for the isotope's tabulated quadrupole moment Q (Stone, IAEA, INDC(NDS)-0833, 2021). A site's number counts its element's sites in the structure's order.", "Spin–orbit coupling is left out, which can move the gradients at and beside Gd. In our tests it moved some heavy elements' by next to nothing, and Bi's in Bi₂Se₃ by over half.", "The gradient at Gd1 and Gd2 is less sure than the known error says: in our tests on three metals, Gd's was 0.4 to 1.6 times the measured one.", "The gradients are those of the magnetic state, whose order, uneven filling of the orbitals or slight distortion can give a site a gradient or an asymmetry that the structure's symmetry forbids. Where it makes a site's atoms differ, the largest is given. An NQR line leaves out the hyperfine field of that order, which would split it.", "The remaining notes are on the crystal's structure and ground state.", "The gap in r²SCAN is typically 20 to 30% too narrow, by our tests.", "r²SCAN can choose the wrong magnetic order, or give one to a crystal that really has none."], "caution": "Some of these results are doubtful; see the notes after them.", "structure": {"cell": {"a": 12.468, "b": 5.768, "c": 7.15}, "sites": [["Ba", "4c", 0.0998, 0.25, 0.0764], ["Gd", "4c", 0.2075, 0.25, 0.6189], ["Gd", "4c", 0.4254, 0.25, 0.8987], ["Zn", "4c", 0.3498, 0.25, 0.3087], ["O", "4c", 0.4006, 0.25, 0.5699], ["O", "8d", 0.0654, 0.5049, 0.668], ["O", "8d", 0.2248, 0.0035, 0.3551]], "relaxed_in": "r²SCAN", "starting_structure": "a measured one from the Crystallography Open Database"}, "values": {"sites": {"Ba": {"Vzz_1e21_V_per_m2": 11.5, "asymmetry": 0.09, "isotope": "137Ba", "quadrupole_coupling_size_MHz": 65.7, "highest_NQR_line_MHz": 32.9}, "Gd1": {"Vzz_1e21_V_per_m2": 4.26, "asymmetry": 0.22, "isotope": "155Gd", "quadrupole_coupling_size_MHz": 131, "highest_NQR_line_MHz": 65.9}, "Gd2": {"Vzz_1e21_V_per_m2": -1.84, "asymmetry": 0.31, "isotope": "155Gd", "quadrupole_coupling_size_MHz": 56.5, "highest_NQR_line_MHz": 28.7}, "Zn": {"Vzz_1e21_V_per_m2": 4.06, "asymmetry": 0.13, "Vzz_axis": "at 32° to its shortest bond (to O)", "isotope": "67Zn", "quadrupole_coupling_size_MHz": 12.0, "highest_NQR_line_MHz": 3.58}, "O1": {"Vzz_1e21_V_per_m2": 3.65, "asymmetry": 0.02, "isotope": "17O", "quadrupole_coupling_size_MHz": 2.26, "highest_NQR_line_MHz": 0.678}, "O2": {"Vzz_1e21_V_per_m2": 2.68, "asymmetry": 0.55, "isotope": "17O", "quadrupole_coupling_size_MHz": 1.66, "highest_NQR_line_MHz": 0.473}, "O3": {"Vzz_1e21_V_per_m2": 2.19, "asymmetry": 0.84, "isotope": "17O", "quadrupole_coupling_size_MHz": 1.36, "highest_NQR_line_MHz": 0.368}}}, "ground_state": {"method": "r²SCAN", "program": "dft", "energy_above_hull_meV_per_atom": 0, "magnetic_order": "antiferromagnetic", "kind_of_order_is_decided_in_this_method": false}, "notes_on_the_results": {"notes": ["Among the atoms of Zn, Vzz lies along 2 different directions.", "Where the asymmetry is near 1, Vzz's sign and axis say little.", "The remaining notes are on the crystal's structure and ground state.", "The magnetic order is undecided, since the lowest states are too close to rank with confidence."]}, "run_times": {"this_property": ["r²SCAN single point with electric field gradients (36 atoms, 80 k-points, spin-polarised): 2.8 min on 16 vCPUs (AMD EPYC)."]}}